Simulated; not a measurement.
{"formula": "SrInMoF6", "space_group": "P-31c", "property": "relaxed structure and formation energy", "method": {"name": "r²SCAN+U (U = 2.7 eV on Mo)", "program": "dft", "known_error": "On oxides and halides with a U in our tests, it missed measured formation enthalpies by 0.03 eV per atom and volumes by 1% on average. Its competing phases and elements may have used any of our builds. Put on one zero, their energies agreed within 0.13 meV per atom in nine of ten, but about one magnetic run in fifty ended in another state."}, "notes": ["A learned potential took the relaxation's first steps, and DFT finished it. No distortion of lower symmetry was looked for, except any that an order of spins or orbitals brings, so the crystal may be unstable against one.", "The hull is built from a list of measured and predicted phases of these elements, in the same method. Most of those were relaxed by a learned potential and then loosely by DFT, which in a few left the potential's cell as it was.", "The energies of the metals with a U, and of O₂, F₂ and Cl₂, each have a shift that is fitted to measured formation enthalpies.", "In our tests on fluorides of Cr and Co, the method favoured the metal's higher valence by about 0.2 eV per metal atom, which bears on the energy above the hull.", "Our list of phases has no other structure of this formula, so none was compared.", "The gap in r²SCAN+U may be too narrow, but a U on Mo or W can also open a gap in a crystal that is really a metal.", "r²SCAN+U can choose the wrong magnetic order, or give one to a crystal that really has none."], "caution": "Some of these results are doubtful; see the notes after them.", "structure": {"cell": {"a": 6.246, "c": 9.881}, "sites": [["Sr", "2c", "1/3", "2/3", 0.25], ["In", "2b", 0, 0, 0], ["Mo", "2d", "2/3", "1/3", 0.25], ["F", "12i", 0.0427, 0.3918, 0.6403]], "relaxed_in": "r²SCAN+U (U = 2.7 eV on Mo)", "before_relaxation": {"source": "a calculated one from the Alexandria database", "space_group": "P-31c", "cell": {"a": 6.301, "c": 10.305}, "sites": [["Sr", "2c", "1/3", "2/3", 0.25], ["In", "2b", 0, 0, 0], ["Mo", "2d", "2/3", "1/3", 0.25], ["F", "12i", 0.0401, 0.3896, 0.6424]]}}, "values": {"formation_energy_eV_per_atom": -2.986, "energy_above_hull_meV_per_atom": 120, "band_gap_eV": 3.39, "gap_is_direct": false, "least_direct_gap_eV": 3.77, "density_g_per_cm3": 4.1, "volume_Å3_per_atom": 18.55, "magnetic_order": "ferromagnetic", "kind_of_order_is_decided_in_this_method": false, "net_moment_μB_per_formula_unit": 3.0, "dimensions_of_bonding": 3, "is_polar": false, "nearest_neighbours_Å": {"Mo–F": 2.07, "Sr–F": 2.44, "In–F": 2.71}, "neighbours": {"Sr": "6 F at 2.44 Å", "In": "6 F at 2.71 Å [InF₆ octahedron, angles 84 to 96°]", "Mo": "6 F at 2.07 Å [MoF₆ octahedron, angles 81 to 95°]", "F": "1 Mo at 2.07 Å, 1 Sr at 2.44 Å and 1 In at 2.71 Å"}, "shortest_distances_of_other_pairs_Å": {"Sr–Mo": 3.61}, "lowest_mixture_of_other_formulas": [{"formula": "Sr2InF7", "space_group": "P2_1/c", "share_of_atoms": 0.556, "formation_energy_eV_per_atom": -3.718, "structure_is_from": "the Materials Project"}, {"formula": "InF3", "space_group": "R-3c", "share_of_atoms": 0.222, "formation_energy_eV_per_atom": -2.82, "structure_is_from": "the Materials Project"}, {"formula": "MoF3", "space_group": "R-3c", "share_of_atoms": 0.148, "formation_energy_eV_per_atom": -2.795, "structure_is_from": "the Materials Project"}, {"formula": "Mo", "share_of_atoms": 0.074}], "energy_above_that_mixture_meV_per_atom": 120}, "notes_on_the_results": {"notes": ["The lowest orders that were compared lie within 1 meV per magnetic atom of each other, so in this method the crystal would order only below about 10 K, if at all, unless other pairs of spins couple more strongly.", "Through its 6 F, Sr shares edges with 3 Mo, and corners with 6 In. Through its 6 F, In shares corners with 6 Sr and 6 Mo. Through its 6 F, Mo shares edges with 3 Sr, and corners with 6 In.", "The formation energy is relative to fcc Sr (ferromagnetic in r²SCAN, unlike the real metal; the moments lower that metal by about 8 meV per Sr atom), tetragonal In, Mo's fitted energy and F₂'s fitted energy.", "The lowest calculated mixture of competing phases rests on the fitted energy of Mo, with which that metal's compounds are usually off by 0.1 eV for each of its atoms, and seldom by over 0.3. Alloys and other metal-rich compounds of Mo are left out in r²SCAN+U, and one of them might lower the mixture.", "The magnetic order is undecided, since the lowest states are too close to rank with confidence.", "The gap depends on the order: in r²SCAN+U and on the same k-points, another state, with opposed spins and no net moment, has a gap that is 0.20 eV wider.", "Occupations of the d shells' natural orbitals, out of 1 for each spin, with U = 2.7 eV on Mo: Mo, majority 0.99 × 2, 0.98, 0.23 × 2 and minority 0.20 × 2, 0.09 × 2, 0.08.", "The band gap is indirect, from a point near k = (0.66, −0.33, 0.28) to Γ. Both edges of the gap belong to the majority spin. The least direct gap within one spin lies at M. Here k is in the reciprocal axes of the conventional cell."]}, "run_times": {"relaxation_and_ground_state": ["The learned potential PET-MAD, first guess at the structure, which DFT may not use (18 atoms): 12 s on 4 vCPUs (Intel Xeon).", "r²SCAN+U single point, 4 runs (18 atoms, spin-polarised): from 16 s (48 k-points) to 23 s (48 k-points, light settings) on 4 vCPUs (AMD EPYC), summing to 73 s.", "r²SCAN+U single point, 4 runs (36 atoms, spin-polarised, light settings): from 12 s (24 k-points) to 18 s (32 k-points) on 16 vCPUs (AMD EPYC), summing to 54 s.", "r²SCAN+U relaxation, 3 runs (18 atoms, spin-polarised): from 14 s to 21 s (both of those: 144 k-points, 2 steps) on 16 vCPUs (AMD EPYC), summing to 55 s.", "r²SCAN+U single point (18 atoms, 48 k-points, light settings): 16 s on 4 vCPUs (AMD EPYC).", "r²SCAN+U single point with band energies, 3 runs (18 atoms, 144 k-points, spin-polarised): from 14 s (bands at 12 k-points) to 28 s (bands at 51 k-points) on 16 vCPUs (AMD EPYC), summing to 68 s.", "Together these used 54 vCPU-minutes."]}}